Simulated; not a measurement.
{"fragment": "MoO2(acac)", "formula": "MoC5H7O4", "abbreviations": {"acac": "acetylacetonate, C5H7O2"}, "face": "Mo(110)", "about": "Part of a network of reactions for the thermal atomic layer deposition of Mo on itself. The slab was cut from the crystal at rev-vdW-DF2's lattice (a = 3.149 Å), and is 6.7 Å thick, with its lowest 50% of atoms held. In rev-vdW-DF2's tests of this slab with Cl, CO and an adatom, a finer k-mesh than the energies' moved an energy of adsorption by up to 0.03 eV (1.5%), a wider cell (where the site was the same) by 0.02 eV (0.8%), and more held layers by 0.02 eV (0.9%), where the percentages are of those energies' mean size. ", "method": "Plane-wave PAW DFT. rev-vdW-DF2 made the structures and vibrations, from starts that learned potentials proposed, and r²SCAN+rVV10, optB88-vdW and RPBE are single points on those structures. optB88-vdW is close kin to rev-vdW-DF2, so their agreement shows little, and RPBE has no dispersion, so it binds large fragments too weakly. A star marks what is adsorbed. Each fragment is alone in its cell on a clean face, where a film that grows is crowded and rough. Energies are electronic, with no zero-point energy unless they say so. The slab is Mo100, with its lowest 50 atoms held, in a cell of 1.75 nm² by 25 Å, with a dipole correction. Its k-mesh is 2×2 shifted for structures and 3×3 for energies, which are extrapolated from a Gaussian smearing of 0.2 eV. Each energy had a search for lower electronic states. rev-vdW-DF2's also tested for a magnet, and the other methods have spin only where it found one. Free molecules and solids were relaxed in rev-vdW-DF2 too, in cells and meshes of their own, and each method has one cutoff for them and the slab. Atoms count as bonded within 1.22 times the sum of their covalent radii plus 0.1 Å, and hollows of different stacking aren't told apart. Wavenumbers are with the slab held still, so by the reduced mass the stretch of a bond to one of its atoms is too low, by up to about half where that atom is much the lighter.", "search": "The learned potential PET-MAD relaxed 112 starts, which were made by docking it at random sites. It then tried 96 changes to the lowest. Another learned potential relaxed 144 more starts. DFT relaxed 4 of the proposed structures.", "known_errors": ["Against 9 binding energies of H, O and small molecules on Ru, Rh and Ir, derived from measurements, the mean absolute error was 0.33 eV (29% of the mean size) in rev-vdW-DF2, 0.49 (43%) in r²SCAN+rVV10, 0.33 (29%) in optB88-vdW and 0.29 (25%) in RPBE. In rev-vdW-DF2, all of them were too strong. RPBE's error is mostly that of NH₃ and two alkanes, which it binds too weakly or not at all. In rev-vdW-DF2, 7 differences between them of over 0.2 eV (0.61 on average) were 25% off, and 100% had the right sign. So rev-vdW-DF2 missed our pass mark (0.2 eV and 25%, with differences under 50% off and 85% right in sign). Trends between faces are barely tested. No measured case had a halogen, a precursor or a large ligand, or was on Mo or a compound.", "In all 26 whole reactions that were checked against tabulated enthalpies (of metal halides, carbonyls and RuO₄), all four methods put the way from the gaseous precursor to the film too far uphill, by a mean 1.6 to 1.9 eV a molecule (47% to 57% of the mean size). Their spread doesn't show this error, and how it's shared among the steps is unknown.", "A random 75 early fragments were searched again, about three times as hard and from another seed. In rev-vdW-DF2 that found a state over 0.1 eV lower (3% of a mean formation energy) in 6 of them, by at most 0.8 eV. The larger ones among them had had about 50 to 65 starts on PET-MAD, where later ones have 112."], "first_starts_that_became_something_else_on_PET-MAD": {"MoO(acac)* + O*": 12, "MoO2(CH3C(O)CC(CH3)O)* + H*": 6, "MoO3(CH3CCC(CH3)O)* + H*": 1, "MoHO2(CH3CCC(CH3)O)* + O*": 1, "others": 1}, "formation_energy_eV": {"reaction": "Mo(solid) + 5 CH4(g) + 4 H2O(g) → MoO2(acac)* + 10.5 H2(g)", "rev-vdW-DF2": 0.49, "r²SCAN+rVV10": 0.78, "optB88-vdW": 0.27, "RPBE": 4.22, "range": "3.95 eV, 274% of their mean size (0.51 eV without RPBE)", "signs": "agree"}, "in_rev-vdW-DF2": {"bonded": "Mo to 4 Mo; H to 1 Mo (×2); C to 2 Mo (×2); O to 1 Mo (×2); C to 1 Mo (×2); O to 3 Mo (×2)", "bonds_to_the_slab_Å": {"Mo1–Mo(s)": [2.53, 2.53, 2.56, 3.12], "H4–Mo(s)": [2.13], "C6–Mo(s)": [2.52, 2.69], "O7–Mo(s)": [2.17], "C8–Mo(s)": [2.26], "C10–Mo(s)": [2.54, 2.57], "C11–Mo(s)": [2.65], "H14–Mo(s)": [2.09], "O15–Mo(s)": [2.13], "O16–Mo(s)": [2.09, 2.12, 2.55], "O17–Mo(s)": [2.08, 2.09, 2.25]}, "own_bonds_Å": {"C2–C6": 1.5, "Mo1–O7": 2.11, "C6–O7": 1.39, "C6–C8": 1.43, "C8–C10": 1.44, "C10–C11": 1.51, "C11–H14": 1.15, "Mo1–O15": 2.12, "C10–O15": 1.4, "Mo1–O16": 2.09, "Mo1–O17": 2.1}, "bader_charge_e": -2.63, "bader_charges_e": {"Mo1": 1.17, "C2": -0.03, "C6": 0.36, "O7": -1.11, "C8": -0.16, "C10": 0.31, "C11": -0.03, "O15": -1.09, "O16": -1.1, "O17": -1.09}, "work_function_eV": {"clean": 4.84, "with_it": 4.16}, "d_band_centre_of_the_bonded_atoms_when_clean_eV": -0.2, "largest_move_of_a_slab_atom_Å": 0.19, "wavenumbers_cm-1": "99 112 140 170 194 200 222 229 243 253 266 279 290 299 302 344 347 370 432 445 451 467 490 538 544 622 691 820 839 932 964 997 1026 1055 1147 1207 1234 1315 1318 1368 1375 1417 1487 1496 2420 2482 2938 2953 3037 3043 3071", "poses_and_their_eV_above_it_on_the_structures_mesh": [["Mo to 4 Mo; H to 1 Mo (×2); C to 2 Mo (×2); O to 1 Mo (×2); C to 1 Mo (×2); O to 3 Mo (×2)", 0.0], ["Mo to 4 Mo; C to 1 Mo (×3); O to 1 Mo (×4); C to 2 Mo; H to 1 Mo", 0.06], ["Mo to 4 Mo; C to 1 Mo (×2); C to 2 Mo; H to 1 Mo; O to 1 Mo; O to 2 Mo; O to 3 Mo", 0.08], ["Mo to 4 Mo; C to 1 Mo; C to 2 Mo (×2); O to 2 Mo (×2); O to 3 Mo", 0.43]], "structure_Å": "Mo1 0.00 0.00 1.86; C2 2.72 3.42 2.71; H3 3.06 2.86 3.60; H4 3.63 3.29 2.03; H5 2.61 4.48 2.95; C6 1.45 2.80 2.20; O7 1.53 1.42 2.19; C8 0.24 3.52 2.40; H9 0.32 4.51 2.87; C10 -1.09 3.01 2.15; C11 -2.25 3.79 2.72; H12 -1.93 4.77 3.11; H13 -2.73 3.19 3.52; H14 -3.13 4.00 2.03; O15 -1.30 1.63 2.22; O16 0.68 -1.95 1.55; O17 -1.90 -0.75 1.40; Mo(s) -1.57 1.11 0.18; Mo(s) -0.63 -1.53 -0.06; Mo(s) 1.32 1.18 0.05; Mo(s) 2.13 -1.48 0.12; Mo(s) 3.07 3.71 0.02; Mo(s) 0.31 3.72 0.15; Mo(s) -2.41 3.73 0.08; Mo(s) 0.36 -4.00 0.07; Mo(s) -3.35 -1.42 0.07"}, "run_times": ["a search for a fragment's poses with the learned potential PET-MAD (117 atoms): 1,458 s on 16 vCPUs (Intel Xeon).", "relaxations with a learned potential, and not DFT (117 atoms): 29 s on one shared H100.", "rev-vdW-DF2 relaxation of a slab, 5 runs (100 to 117 atoms): 112 to 615 s each on 16 vCPUs (AMD EPYC).", "rev-vdW-DF2 single point on a slab, with a search for lower electronic states, 4 runs (100 to 117 atoms): 64 to 1,272 s each on 16 vCPUs (AMD EPYC, Intel Xeon).", "r²SCAN+rVV10 single point on a slab, with a search for lower electronic states, 2 runs (100 to 117 atoms): 253 to 298 s each on 16 vCPUs (AMD EPYC).", "optB88-vdW single point on a slab, with a search for lower electronic states, 2 runs (100 to 117 atoms): 78 to 129 s each on 16 vCPUs (AMD EPYC).", "RPBE single point on a slab, with a search for lower electronic states, 2 runs (100 to 117 atoms): 63 to 98 s each on 16 vCPUs (AMD EPYC).", "rev-vdW-DF2 force constants of an adsorbate by finite differences in the DFT code, 3 runs (117 atoms): 1,339 to 1,882 s each on 16 vCPUs (AMD EPYC, Intel Xeon)."]}